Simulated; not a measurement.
{"formula": "MgHf4Te8", "space_group": "R-3m", "property": "band gap", "method": {"name": "HSE06, without phonons or spin–orbit coupling, but for the values that name the coupling", "program": "dft", "known_error": "In our tests HSE06 closed several narrow gaps, of up to 0.3 eV, and an optical one of 0.75 eV. A zero can also be false where the real crystal has a lower symmetry."}, "notes": ["The calculation keeps the crystal's symmetry, so it could miss a gap that needs orbitals or charges to order, or atoms to pair."], "structure": {"cell": {"a": 7.922, "c": 21.14}, "sites": [["Mg", "3a", 0, 0, 0], ["Hf", "3b", 0, 0, 0.5], ["Hf", "9d", 0.5, 0, 0.5], ["Te", "6c", 0, 0, 0.2496], ["Te", "18h", 0.1649, 0.8351, 0.5837]], "relaxed_in": "r²SCAN+rVV10", "starting_structure": "a guess, made by putting other elements into a structure that a learned potential had relaxed, and scaling its cell"}, "values": {"band_gap_eV": 0.0, "band_gap_with_spin_orbit_eV": 0.0}, "ground_state": {"method": "r²SCAN+rVV10", "program": "dft", "energy_above_hull_meV_per_atom": 36, "band_gap_eV": 0.0, "band_gap_with_spin_orbit_eV": 0.0, "magnetic_order": "none"}, "notes_on_the_results": {"notes": ["When HSE06 is made self-consistent with spin–orbit coupling, there is still no gap."]}, "run_times": {"this_property": ["HSE06 single point with band energies (13 atoms, 50 k-points, bands at 8 k-points): 2.0 min on 16 vCPUs (Intel Xeon).", "r²SCAN+SOC single point with band energies (13 atoms, 108 k-points, with a search for the band edges over many further k-points): 33 s on 16 vCPUs (AMD EPYC).", "HSE06+SOC single point with band energies (13 atoms, 50 k-points, bands at 3 k-points): 22 min on 16 vCPUs (Intel Xeon).", "r²SCAN single point (13 atoms, 3×3×3 k-mesh): 17 s on 4 vCPUs (Intel Xeon).", "r²SCAN single point (13 atoms, 320 k-points): 8 s on 16 vCPUs (AMD EPYC).", "r²SCAN single point with band energies (13 atoms, 5×5×5 k-mesh, bands at 90 k-points): 12 s on 16 vCPUs (AMD EPYC).", "Together these used 6.7 vCPU-hours."]}}